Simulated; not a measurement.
{"formula": "La3GaSi2", "space_group": "Pnma", "property": "Bader charges", "method": {"name": "r²SCAN, with Bader's analysis of the density", "program": "our DFT code", "known_error": "In our tests on over 100 crystals, our DFT code's and VASP's mean charges of an element differed by 0.01 e in the median, and by about 0.3 e at most, in perchlorates, where our DFT code's match a calculation with all the electrons."}, "notes": ["Sites are numbered by element in the order of the structure's list, and are given only where an element's atoms differ by 0.05 e or more.", "A Bader charge is not an oxidation state: in a salt it's usually smaller, and in an alloy it also counts how the atoms share the space.", "Our own script averages the atoms' charges, and gives any maximum of the density on a bond between two like atoms of a non-metal or metalloid to those atoms.", "Electrons between the atoms, as in an electride, count as an atom's unless the density has a maximum there.", "The remaining notes are on the crystal's structure and ground state.", "r²SCAN can give a metal moments that are too large, or that the real one lacks, and can choose the wrong order."], "structure": {"cell": {"a": 12.257, "b": 4.276, "c": 12.313}, "sites": [["La", "4c", 0.0625, 0.25, 0.1165], ["La", "4c", 0.1902, 0.25, 0.7997], ["La", "4c", 0.3813, 0.25, 0.0616], ["Ga", "4c", 0.1395, 0.25, 0.3621], ["Si", "4c", 0.302, 0.25, 0.4887], ["Si", "4c", 0.4637, 0.25, 0.819]], "relaxed_in": "r²SCAN", "starting_structure": "a calculated one from the Alexandria database"}, "values": {"mean_charges_e": {"La": 1.23, "Ga": -0.69, "Si": -1.5}, "charges_of_unlike_sites_e": {"La1": 1.24, "La2": 1.19, "La3": 1.25, "Si1": -1.65, "Si2": -1.35}, "mean_basin_volumes_Å3": {"La": 26.2, "Ga": 22.1, "Si": 30.3}}, "ground_state": {"method": "r²SCAN", "program": "our DFT code", "energy_above_hull_meV_per_atom": 59, "magnetic_order": "antiferromagnetic"}, "run_times": {"this_property": ["Our DFT code, r²SCAN single point with Bader charges (24 atoms, 144 k-points, spin-polarised): 2.1 min on 16 vCPUs (AMD EPYC)."]}}